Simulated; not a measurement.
{"formula": "Pb(N3)Br", "space_group": "Pnma", "property": "refractive index and optical absorption", "method": {"name": "r²SCAN with spin–orbit coupling, by independent particles, with the shift that would give HSE06's gap without the coupling, and without excitons, local fields or phonons", "program": "dft", "known_error": "In our tests it missed 15 measured gaps of compounds of Tl, Pb or Bi by 0.4 eV on average, mostly too low, and eight refractive indices were 4% too high."}, "notes": ["Each transition is smeared by 0.1 eV, which limits how well an onset is placed.", "Local fields, which are strong in a molecule or a molecular ion, would lower the index most along its bonds, and can halve the birefringence.", "In our tests on five halides of Tl or Pb, HSE06's gap with the coupling was 0.4 to 1.0 eV narrower than the measured one.", "The remaining notes are on the crystal's structure and ground state.", "r²SCAN makes azides too stable beside N₂. So an azide can seem stable though the real one would release energy by giving off N₂.", "Without spin–orbit coupling, the gap in r²SCAN of a halide of Tl or Pb is typically about 10% too narrow.", "With spin–orbit coupling a gap in r²SCAN is usually too narrow, so it needn't be nearer the real one than the gap without."], "structure": {"cell": {"a": 7.947, "b": 4.262, "c": 11.264}, "sites": [["Pb", "4c", 0.2279, 0.25, 0.0686], ["N", "4c", 0.0019, 0.25, 0.8954], ["N", "4c", 0.0698, 0.25, 0.8009], ["N", "4c", 0.138, 0.25, 0.7104], ["Br", "4c", 0.1485, 0.25, 0.4018]], "relaxed_in": "r²SCAN", "starting_structure": "a calculated one from the Open Quantum Materials Database"}, "values": {"refractive_index_at_long_wavelengths": 2.35, "electronic_permittivity": 5.52, "refractive_index_at_589_nm": 2.52, "refractive_index_at_589_nm_by_polarisation": {"along a": 2.35, "along b": 2.28, "along c": 2.87}, "birefringence_at_long_wavelengths": 0.483, "birefringence_at_589_nm": 0.588, "abbe_number": 10, "onset_of_direct_absorption_at_1_per_μm_eV": 3.33, "onset_above_band_gap_eV": 0.35, "onset_of_direct_absorption_at_10_per_μm_eV": 3.38, "direct_absorption_at_589_nm_per_μm": 0, "efficiency_of_an_ideal_solar_cell_0.5_μm_thick_by_direct_absorption_percent": 1.9}, "ground_state": {"method": "r²SCAN", "program": "dft", "energy_above_hull_meV_per_atom": 303, "magnetic_order": "none"}, "notes_on_the_results": {"notes": ["Every transition is moved up by 0.57 eV, which without the coupling would make the least direct gap 3.83 eV, as in HSE06. The coupling narrows r²SCAN's least direct gap by 0.50 eV, to 2.75 eV, which the shift makes 3.33 eV. It narrows r²SCAN's band gap by 0.53 eV, and the same change turns the 3.51 eV in HSE06 into 2.98 eV.", "All polarisations reach 1 per μm together, at 3.33 eV.", "Up to 10 eV, the mean ε₂, smoothed by 0.1 eV, has peaks of 8.2 at 4.2 eV and 7.9 at 5.8 eV.", "Sunlight (AM1.5G) offers 2.0 mA/cm² above the band gap of 2.98 eV, of which a film 500 nm thick on a mirror, with no reflection at its front, absorbs 0.8 by direct transitions. With only the radiative loss of a perfect absorber with that gap, a film's efficiency would be 1.9%. With so indirect a gap a real film also absorbs with a phonon's help, as silicon does, and could be far more efficient.", "Without the coupling, by the same functional and shift, absorption would reach 1 per μm at 3.83 eV, which is 0.32 eV above its band gap of 3.51 eV; the spread between polarisations would be 0.11 eV; the index at 589 nm would be 2.41; the Abbe number would be 13.6; a film's efficiency would be 0.2%."]}, "run_times": {"this_property": ["r²SCAN single point, 2 runs (20 atoms): 10 s (30 k-points) and 17 s (120 k-points) on 4 vCPUs (AMD EPYC).", "HSE06 single point with band energies (20 atoms, 30 k-points, bands at 8 k-points): 20 s on 16 vCPUs (AMD EPYC).", "r²SCAN+SOC single point with band energies (20 atoms, 30 k-points, with a search for the band edges over many further k-points): 22 s on 16 vCPUs (AMD EPYC).", "r²SCAN+SOC single point with independent-particle optics (20 atoms, 72 k-points, 1,944-point k-mesh for the optics, 294 bands): 15 min on 16 vCPUs (AMD EPYC).", "r²SCAN single point with independent-particle optics (20 atoms, 72 k-points, 1,944-point k-mesh for the optics, 147 bands): 99 s on 16 vCPUs (AMD EPYC).", "r²SCAN single point with independent-particle optics (20 atoms, 48 k-points, 24-point k-mesh for the optics, 147 bands, k·p interpolation between the k-points): 63 s on 4 vCPUs (AMD EPYC).", "Together these used 4.6 vCPU-hours."]}}